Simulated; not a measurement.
{"formula": "MgSc2S4", "space_group": "Fd-3m", "property": "point defect", "of": {"defect": "interstitial S"}, "method": {"name": "r²SCAN supercell at one k-point, searched from several starting structures in PBEsol, corrected for its size, and set against HSE06's band edges", "program": "VASP 6.6.1, with our DFT code for the band edges and the permittivity, and pydefect 0.10.1 for the correction", "known_error": "This sort of defect wasn't checked systematically, but donors' levels deeper than 0.1 eV were 0.4 eV from measured ones on average, and anion vacancies' 0.6 eV; formation energies were 0.5 eV off for Schottky and Frenkel pairs, nearly all in halides, and a like calculation of neutral oxygen vacancies was 0.8 eV off."}, "notes": ["The remaining notes are on the crystal's structure and ground state.", "The gap in r²SCAN is typically 20 to 30% too narrow, by our tests."], "caution": "Some of these results are doubtful; see the notes after them.", "values": {"host_band_gap_eV": 2.63, "stable_charges": [2, 1, 0, -2], "transition_levels": [{"charges": "+2/+1", "above_valence_band_eV": 0.37, "below_conduction_band_eV": 2.26}, {"charges": "+1/0", "above_valence_band_eV": 0.51, "below_conduction_band_eV": 2.13}, {"charges": "0/-2", "above_valence_band_eV": 2.61, "below_conduction_band_eV": 0.02}], "formation_energy_with_fermi_level_at_valence_band_top_eV": {"+2": 0.47, "+1": 0.84, "0": 1.34, "-1": 4.4, "-2": 6.56}, "formation_energy_with_fermi_level_in_mid_gap_eV": 1.34, "growth_for_these_energies": {"favours_the_defect": "most", "chemical_potentials_from_elements_at_0_K_eV": {"S": 0.0}, "in_equilibrium_with": ["elemental S"]}, "opposite_growth": {"chemical_potentials_from_elements_at_0_K_eV": {"S": -2.21}, "in_equilibrium_with": ["solid MgS from the Materials Project", "solid Sc₃S₄ (structure by analogy)"], "adds_to_formation_energy_eV": 2.21}, "unpaired_electrons": {"+2": 0, "+1": 1, "0": 0, "-2": 0}, "capture_of_a_carrier": {"charge_before": 1, "captures": "electron", "zero_phonon_line_eV": 2.13, "relaxation_energy_eV": 0.51, "mean_phonon_energy_meV": 34, "huang_rhys_factor": 15.3, "classical_barrier_to_nonradiative_capture_eV": 1.27, "emission_peak_if_radiative_eV": 1.61, "emission_width_at_300_K_eV": 0.41}}, "structure": {"origin_choice": 2, "cell": {"a": 10.663}, "sites": [["Mg", "8a", 0.125, 0.125, 0.125], ["Sc", "16d", 0.5, 0.5, 0.5], ["S", "32e", 0.2577, 0.2577, 0.2577]], "relaxed_in": "r²SCAN", "starting_structure": "a measured one from the Crystallography Open Database"}, "ground_state": {"method": "r²SCAN", "program": "our DFT code", "energy_above_hull_meV_per_atom": 0, "magnetic_order": "none"}, "notes_on_the_results": {"notes": ["Charges from +2 to −2 were calculated, in a supercell of 56 atoms whose images lie 10.7 Å apart. There, at one mean-value k-point, away from Γ, VASP relaxed 16 defect structures with PBEsol, and then, with r²SCAN, the best at each charge that the defect held. A relaxation stops, often at its first step in the second functional, once it is predicted to gain under 4 meV more in the first or 8 meV in the second, and that gain is counted. One that runs out of steps may have up to 50 meV left. The size correction (after Kumagai and Oba) uses a static permittivity of 13.9.", "Aligned by the mean electrostatic potential, HSE06's valence-band top lies 0.35 eV below r²SCAN's, and its conduction-band bottom 0.27 eV above r²SCAN's, whose gap is 2.01 eV with the supercell's settings. Unless it is said below, a deep level stays put while those edges move, so its depth changes by that edge's shift.", "The level (0/−2) takes more than one electron at once (negative U), and there the charge −1 lies 0.45 eV higher.", "At a charge of −2, it has 2 Mg at 2.39 to 2.50 Å, 2 Sc at 2.51 Å and 3 S at 2.66 to 2.82 Å. At a charge of 0, it has 1 S at 2.10 Å and 1 Sc at 2.53 Å, and one S atom has moved 1.1 Å away from it. At a charge of +1, with one unpaired electron and 63% of the atoms' spin on two S, it has 1 S at 2.04 Å, and one S atom has moved 1.1 Å away from it. At a charge of +2, it has 2 S at 2.07 to 2.14 Å, and one Mg atom has moved 1.8 Å away from it.", "At a charge of +1 the defect can capture an electron from the conduction-band bottom, which frees 2.13 eV. The atoms then move, by 2.1 amu^½ Å in mass-weighted distance, and give 0.51 eV to phonons, so the emission peaks at 1.61 eV. Of that relaxation, 0.17 eV is the correction for the cell's size, mostly for the ions' polarisation beyond it. The motion and its forces are only those within the cell. By the forces that set off that motion, the phonons' mean energy is 34 meV, and so the Huang–Rhys factor is 15. That makes the band 0.31 eV wide at half its height in the cold, and 0.41 eV at 300 K. The two states' parabolas cross 1.3 eV up, which is the classical barrier to capture without light. Any error in HSE06's gap passes into these energies. Stiff modes rule the phonons' mean energy, so the Huang–Rhys factor is a lower bound. In our tests in GaN, this method's emission peaks were 0.15 to 0.9 eV too low.", "That near the conduction-band bottom, and at so high a charge, (0/−2) may not lie in the gap at all, given the error of the correction for the cell's size.", "The level (0/−2) lies inside r²SCAN's own conduction band, and would leave the gap if it moved with that edge to HSE06's. The charge +1 is stable by only 0.07 eV, which is within this method's error, so it may not be stable at all. Each charge's spin was chosen in PBEsol, at a k-point that splits degenerate levels, so a higher one may be the true one. Only its likeliest places were calculated, so a lower one may have been missed. Only the nearest neighbours are listed, so longer bonds may be left out. HSE06 often makes so wide a gap too narrow, by a few tenths of an eV or, in the widest, by over 2 eV, so levels may lie further from one edge or both than is given, and one just inside the true gap may be missed. The edges' error also passes into the formation energies of charged states, and of those with a shallow or localised carrier."]}, "run_times": {"this_property": ["Our DFT code, r²SCAN single point (14 atoms, 3×3×3 k-mesh): 5 s on 4 vCPUs (AMD EPYC).", "Our DFT code, HSE06 single point (14 atoms, 3×3×3 k-mesh): 14 s on 16 vCPUs (AMD EPYC).", "Our DFT code, r²SCAN single point with band energies (14 atoms, 4×4×4 k-mesh, bands at 4 k-points): 10 s on 4 vCPUs (AMD EPYC).", "Our DFT code, r²SCAN DFPT Γ-point phonons, permittivity and Born charges with their ground state (14 atoms, 4×4×4 k-mesh, further k-points of its own for the field's response): 40 s on 16 vCPUs (AMD EPYC).", "pydefect, finite-size charge corrections, 22 runs: 2 to 5 s each on 4 vCPUs (AMD EPYC), summing to 57 s.", "Its runs, timed or not, include those on the perfect crystal, and any on an element, but not those behind its hull of competing phases."]}}